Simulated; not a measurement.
{"formula": "Ca3SiO", "space_group": "Imma", "property": "quasiparticle band gap", "method": {"name": "G₀W₀ from r²SCAN, without phonons or spin–orbit coupling", "program": "dft", "known_error": "In our tests on 25 oxides such as SnO₂, CaO and LaAlO₃, G₀W₀ from r²SCAN missed 12 measured band gaps by 0.4 eV on average, either way, and lay 0.3 above 13 edges of absorption."}, "notes": ["The DFT code gives the quasiparticle levels, and our own scripts extrapolate them in plane waves and k-points and interpolate them onto a denser mesh of k-points.", "The remaining notes are on the crystal's structure and ground state.", "A measured crystal that otherwise matches it is reported with a distortion to a lower symmetry, which the calculated one lacks."], "structure": {"cell": {"a": 6.637, "b": 9.388, "c": 6.66}, "sites": [["Ca", "4e", 0, 0.25, 0.0368], ["Ca", "8g", 0.25, 0.5185, 0.25], ["Si", "4e", 0, 0.25, 0.5011], ["O", "4a", 0, 0, 0]], "relaxed_in": "r²SCAN", "starting_structure": "a calculated one from the Materials Project"}, "values": {"band_gap_eV": 0.83, "gap_type": "direct", "valence_top_at": "Γ", "conduction_bottom_at": "Γ", "least_direct_gap_eV": 0.83, "numerical_error_eV": 0.06, "quasiparticle_weight_at_valence_top": 0.7, "quasiparticle_weight_at_conduction_bottom": 0.71, "gap_between_the_same_states_in_r²SCAN_eV": 0.3, "gap_between_the_same_states_with_bare_exchange_eV": 5.0}, "measured": ["Measured: band gap 0.87 eV (powder, diffuse reflectance)."], "ground_state": {"method": "r²SCAN", "program": "dft", "energy_above_hull_meV_per_atom": 0, "band_gap_eV": 0.3, "magnetic_order": "none"}, "notes_on_the_results": {"notes": ["On 64 k-points, with the screening and the empty bands cut off at 100 eV, G₀W₀'s gap is an unconverged 0.82 eV. Extrapolating the mesh, from 27 and 64 points, changes that by +0.04 eV. Extrapolating the basis, by runs with harder PAW files and cutoffs of up to 260 eV on a coarser mesh, and by a remainder that is fitted to higher cutoffs in small cells, changes it by −0.03 eV. The numerical error is about ±0.06 eV, mostly from the basis."]}, "run_times": {"this_property": ["G₀W₀@r²SCAN quasiparticle energies with their ground state, 4 runs (10 atoms): from 40 s (4 k-points, 511 bands, 100 eV screening cutoff) to 4.4 min (3×3×3 k-mesh, 511 bands, 100 eV screening cutoff) on 4 vCPUs (Intel Xeon), summing to 11 min.", "G₀W₀@r²SCAN quasiparticle energies with their ground state, 2 runs (10 atoms): 4.5 min (4 k-points, 2,015 bands, 260 eV screening cutoff) and 5.6 min (4×4×4 k-mesh, 511 bands, 100 eV screening cutoff) on 16 vCPUs.", "r²SCAN single point with band energies (10 atoms, 5×5×5 k-mesh, bands at 7 k-points): 11 s on 4 vCPUs (Intel Xeon).", "Together these used 3.4 vCPU-hours."]}}